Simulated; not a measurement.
{"material": "amorphous AlScO₃ on GaAs", "family": "amorphous insulators on silicon, germanium and other cubic channels", "design": {"channel": "GaAs", "host": "Al", "guest": "Sc", "share": 0.5, "nitrogen": 0}, "what": "one periodic stack of amorphous AlScO₃ and GaAs(001), with two interfaces", "formula": "Al29Ga48Sc29As40O99", "method": "A stack is periodic, with two abrupt interfaces on GaAs(001), and has no native oxide, interlayer, hydrogen or fixed charge. Both of the channel's faces end in Ga. The insulator has just enough extra anions to take the electrons of the faces' cut bonds. The insulator was melted and quenched between the faces by the learned potential PET-MAD, with every mass set to 25 u, under restraints that keep the channel whole, its back bonds free of anions, the anions apart and the film unpolarised. Then r²SCAN relaxed it for up to about eight steps at one k-point, with the channel's inner planes held, and lined up the two sides by the potentials at their atoms. The insulator's edges are medians over 6 cells of the glass alone, which PET-MAD quenched and r²SCAN relaxed. They are from PBE0 with 1/ε∞ of exact exchange, in one snapshot of PET-MAD's zero-point and 300 K vibrations. The channel's edges are HSE06's at r²SCAN's lattice, with the valence edge raised as spin–orbit coupling raises r²SCAN's. The code is our DFT code, but for the channel's lattice and spin–orbit shift and the glass's ε∞, which are VASP's.", "check_against_measurements": {"summary": "This method failed its check, against internal photoemission from one group on 12 channels and photoemission from seven groups on silicon. Between channels, a change in the insulator's conduction edge over the channel's valence edge was 0.68 eV off (root mean square), where 0.5 was allowed and predicting no change gives 0.70. A change of insulator was 0.69 eV off for electrons, against 0.64, and 0.87 for holes, against 0.92. Without silica, both were about twice as far off as predicting no change. Against internal photoemission, the conduction edges of insulators other than silica lay 0.5 eV too low on silicon, on average, and 0.5 eV too high on germanium. Barriers for holes were 0.7 eV too high on average, and Al₂O₃'s and HfO₂'s on silicon 0.9 to 2.3 eV too high. Nine of the alloy channels weren't compared, SiGe among them. The channel's gap, which the barrier for electrons subtracts, is unchecked, as are the density, the permittivity and the bonds.", "properties": {}}, "caveats": ["The potential feels no long-range field, and it sets where the ions near the interface end up, and so the interface's dipole. Melting eight pairs again in r²SCAN moved their mean barriers by up to 0.7 eV, and the standard errors leave that out.", "A stack has a gap if r²SCAN gives it over 0.3 eV at its one k-point. The others are averaged in, and the mean is unsound if they are the majority.", "By our own rule, a cell is partly crystallised if its cations' strongest Bragg peak is over half a perfect crystal's. Glassy ones have 0.15 to 0.4 of it, and some lie between.", "The hybrid's gaps of these glasses can miss those of real films by about 2 eV either way. Silica's is 9.9 eV against a measured 8.9 (Afanas'ev and Stesmans, 2000)."], "against_photoemission": "This very pair wasn't compared. In the check's Al₂O₃ on GaAs, the insulator's conduction edge over the channel's valence edge is 0.12 eV below one group's measured value, and the barrier for holes is 1.19 eV above what follows from that group's gap of the insulator. In the check's AlLaO₃ on GaAs, the insulator's conduction edge over the channel's valence edge is 0.48 eV above one group's measured value, and the barrier for holes is 0.13 eV below what follows from that group's gap of the insulator. This design may miss by another amount.", "this_stack": {"electron_barrier_ev": 2.475, "hole_barrier_ev": 2.825, "r2scan_gap_at_one_k_point_ev": 1.777}, "mean_of_all_stacks": {"electron_barrier_ev": 2.325, "hole_barrier_ev": 2.975, "percent_with_a_gap": 100.0}, "partly_crystallised": false, "strongest_bragg_peak_of_the_cations": 0.217, "mean_atom_of_the_channel_faces": {"bonds_to_insulator_anions": 2.062, "bonds_to_insulator_cations": 0.312, "bonds_along_the_face": 0.0, "share_with_under_four_bonds": 0.0}, "largest_force_left_ev_angstrom": 0.078, "quench_ps": 13.8, "structure_from_learned_potential": {"lattice_angstrom": [[11.336, 0.0, 0.0], [0.0, 11.336, 0.0], [0.0, 0.0, 31.103]], "sites_fractional": [["Ga", 0.9787, 0.9712, 0.4572], ["Ga", 0.2749, 0.266, 0.4676], ["Ga", 0.0066, 0.5009, 0.4442], ["Ga", 0.2401, 0.7048, 0.4592], ["Ga", 0.5162, 0.0183, 0.4583], ["Ga", 0.7349, 0.2306, 0.4583], ["Ga", 0.4902, 0.4752, 0.4566], ["Ga", 0.7614, 0.7678, 0.4534], ["As", 0.133, 0.3586, 0.4117], ["As", 0.3744, 0.1299, 0.4156], ["As", 0.1333, 0.8673, 0.4167], ["As", 0.3833, 0.6187, 0.4106], ["As", 0.6304, 0.3706, 0.4121], ["As", 0.875, 0.1196, 0.4125], ["As", 0.628, 0.8847, 0.409], ["As", 0.8692, 0.6273, 0.4079], ["Ga", 0.0004, 0.246, 0.3656], ["Ga", 0.2501, 0.0005, 0.3682], ["Ga", 0.0035, 0.7531, 0.3657], ["Ga", 0.2506, 0.4961, 0.3656], ["Ga", 0.4979, 0.2482, 0.3659], ["Ga", 0.7516, 0.0018, 0.3633], ["Ga", 0.5026, 0.7535, 0.3656], ["Ga", 0.7483, 0.5, 0.3639], ["As", 0.125, 0.125, 0.3189], ["As", 0.375, 0.375, 0.3189], ["As", 0.125, 0.625, 0.3189], ["As", 0.375, 0.875, 0.3189], ["As", 0.625, 0.125, 0.3189], ["As", 0.875, 0.375, 0.3189], ["As", 0.625, 0.625, 0.3189], ["As", 0.875, 0.875, 0.3189], ["Ga", 0.0, 0.0, 0.2734], ["Ga", 0.25, 0.25, 0.2734], ["Ga", 0.0, 0.5, 0.2734], ["Ga", 0.25, 0.75, 0.2734], ["Ga", 0.5, 0.0, 0.2734], ["Ga", 0.75, 0.25, 0.2734], ["Ga", 0.5, 0.5, 0.2734], ["Ga", 0.75, 0.75, 0.2734], ["As", 0.125, 0.375, 0.2278], ["As", 0.375, 0.125, 0.2278], ["As", 0.125, 0.875, 0.2278], ["As", 0.375, 0.625, 0.2278], ["As", 0.625, 0.375, 0.2278], ["As", 0.875, 0.125, 0.2278], ["As", 0.625, 0.875, 0.2278], ["As", 0.875, 0.625, 0.2278], ["Ga", 0.0, 0.25, 0.1822], ["Ga", 0.25, 0.0, 0.1822], ["Ga", 0.0, 0.75, 0.1822], ["Ga", 0.25, 0.5, 0.1822], ["Ga", 0.5, 0.25, 0.1822], ["Ga", 0.75, 0.0, 0.1822], ["Ga", 0.5, 0.75, 0.1822], ["Ga", 0.75, 0.5, 0.1822], ["As", 0.125, 0.125, 0.1367], ["As", 0.375, 0.375, 0.1367], ["As", 0.125, 0.625, 0.1367], ["As", 0.375, 0.875, 0.1367], ["As", 0.625, 0.125, 0.1367], ["As", 0.875, 0.375, 0.1367], ["As", 0.625, 0.625, 0.1367], ["As", 0.875, 0.875, 0.1367], ["Ga", 0.0016, 0.9979, 0.0872], ["Ga", 0.2582, 0.2438, 0.0936], ["Ga", 0.0006, 0.5021, 0.0915], ["Ga", 0.2519, 0.7511, 0.0873], ["Ga", 0.5061, 0.995, 0.0903], ["Ga", 0.7565, 0.2464, 0.0912], ["Ga", 0.4982, 0.5057, 0.0914], ["Ga", 0.7587, 0.7424, 0.0919], ["As", 0.1416, 0.3773, 0.0506], ["As", 0.389, 0.1309, 0.0463], ["As", 0.1291, 0.875, 0.0384], ["As", 0.3898, 0.633, 0.04], ["As", 0.6298, 0.3787, 0.0506], ["As", 0.8802, 0.1335, 0.0399], ["As", 0.6335, 0.8618, 0.0451], ["As", 0.8951, 0.638, 0.0443], ["Ga", 0.0571, 0.2354, 0.0025], ["Ga", 0.2608, 0.0176, 0.0002], ["Ga", 0.9905, 0.7902, 0.9806], ["Ga", 0.2777, 0.4828, 0.0027], ["Ga", 0.4888, 0.2857, 0.0037], ["Ga", 0.7544, 0.9851, 0.0003], ["Ga", 0.5508, 0.7208, 0.9912], ["Ga", 0.756, 0.5078, 0.0106], ["O", 0.1716, 0.4299, 0.6387], ["O", 0.7335, 0.89, 0.8114], ["O", 0.4747, 0.6565, 0.8428], ["O", 0.0953, 0.5767, 0.8813], ["Sc", 0.1039, 0.6241, 0.7599], ["Al", 0.4103, 0.7089, 0.7132], ["O", 0.243, 0.948, 0.6546], ["O", 0.1658, 0.1353, 0.9754], ["O", 0.19, 0.4737, 0.5456], ["O", 0.8276, 0.3242, 0.6148], ["O", 0.2262, 0.1408, 0.6047], ["O", 0.6679, 0.1632, 0.59], ["Sc", 0.5604, 0.04, 0.6219], ["Sc", 0.3829, 0.1093, 0.8547], ["O", 0.1797, 0.5429, 0.9599], ["Sc", 0.1551, 0.1988, 0.9113], ["Al", 0.7836, 0.429, 0.6636], ["O", 0.8857, 0.8901, 0.8859], ["O", 0.483, 0.8894, 0.5948], ["O", 0.9458, 0.0737, 0.5989], ["O", 0.6752, 0.7316, 0.5006], ["Sc", 0.0896, 0.3588, 0.6921], ["Sc", 0.6315, 0.5742, 0.8309], ["O", 0.1248, 0.3426, 0.8573], ["Sc", 0.8619, 0.3991, 0.5492], ["O", 0.6221, 0.4149, 0.6311], ["O", 0.2527, 0.6733, 0.7915], ["O", 0.9403, 0.6726, 0.9406], ["O", 0.9766, 0.0294, 0.5139], ["Sc", 0.4626, 0.9836, 0.735], ["O", 0.9188, 0.7404, 0.8254], ["O", 0.5291, 0.939, 0.6767], ["O", 0.0028, 0.9218, 0.6699], ["O", 0.7242, 0.9802, 0.5396], ["O", 0.1812, 0.9389, 0.5515], ["Al", 0.6765, 0.919, 0.6942], ["Al", 0.1899, 0.7804, 0.5508], ["O", 0.3954, 0.4294, 0.6721], ["O", 0.4144, 0.8936, 0.8775], ["O", 0.0445, 0.3258, 0.9511], ["O", 0.6395, 0.4623, 0.8857], ["O", 0.0024, 0.5125, 0.7963], ["Al", 0.6662, 0.263, 0.6337], ["Al", 0.2368, 0.5774, 0.9082], ["Al", 0.7518, 0.0209, 0.7803], ["O", 0.3519, 0.955, 0.957], ["O", 0.8872, 0.9229, 0.9731], ["Al", 0.628, 0.1447, 0.9244], ["O", 0.5649, 0.2629, 0.952], ["O", 0.877, 0.8551, 0.4822], ["O", 0.4353, 0.0939, 0.5776], ["Sc", 0.0092, 0.5093, 0.9419], ["O", 0.3228, 0.2587, 0.8947], ["Sc", 0.4541, 0.7221, 0.6168], ["O", 0.5083, 0.2685, 0.7497], ["O", 0.7379, 0.2779, 0.6855], ["O", 0.0942, 0.8116, 0.7461], ["O", 0.3528, 0.0968, 0.71], ["O", 0.835, 0.4398, 0.9628], ["Al", 0.8702, 0.924, 0.535], ["Sc", 0.1819, 0.1049, 0.672], ["O", 0.9754, 0.1266, 0.9158], ["O", 0.7359, 0.4793, 0.7201], ["Al", 0.4904, 0.9462, 0.9288], ["O", 0.4034, 0.5592, 0.6002], ["Sc", 0.0995, 0.1032, 0.5535], ["O", 0.302, 0.7134, 0.9095], ["O", 0.6426, 0.0188, 0.9581], ["O", 0.0267, 0.6799, 0.646], ["Sc", 0.4165, 0.262, 0.6963], ["Al", 0.3854, 0.5991, 0.7992], ["O", 0.4785, 0.6199, 0.7539], ["Sc", 0.6433, 0.6294, 0.7198], ["O", 0.5349, 0.5241, 0.5115], ["O", 0.7281, 0.1683, 0.7962], ["O", 0.5978, 0.4211, 0.7993], ["O", 0.5274, 0.7877, 0.9363], ["O", 0.1228, 0.0506, 0.737], ["O", 0.2421, 0.1994, 0.5216], ["O", 0.5173, 0.2705, 0.8509], ["O", 0.6152, 0.1348, 0.4849], ["O", 0.1672, 0.513, 0.7171], ["Sc", 0.1636, 0.7929, 0.6556], ["O", 0.2231, 0.062, 0.8811], ["Sc", 0.6939, 0.307, 0.7468], ["Al", 0.4418, 0.7446, 0.888], ["Al", 0.693, 0.1346, 0.5361], ["O", 0.5252, 0.6878, 0.6757], ["O", 0.7188, 0.6882, 0.8749], ["Al", 0.2785, 0.3605, 0.8493], ["O", 0.3908, 0.3924, 0.9753], ["O", 0.7785, 0.5527, 0.5535], ["O", 0.3996, 0.3466, 0.579], ["Al", 0.9456, 0.2197, 0.6182], ["Sc", 0.5817, 0.8569, 0.5391], ["O", 0.2649, 0.7744, 0.6011], ["O", 0.1149, 0.6035, 0.4707], ["O", 0.0324, 0.2096, 0.6645], ["O", 0.7514, 0.9741, 0.6496], ["Sc", 0.8429, 0.7804, 0.7665], ["O", 0.8106, 0.5859, 0.6462], ["Sc", 0.2377, 0.8563, 0.7867], ["O", 0.7433, 0.2118, 0.8963], ["O", 0.659, 0.6046, 0.9742], ["O", 0.4704, 0.92, 0.4998], ["O", 0.7407, 0.6278, 0.783], ["Sc", 0.2526, 0.1439, 0.7625], ["O", 0.9627, 0.4608, 0.4996], ["O", 0.8837, 0.9597, 0.7539], ["Sc", 0.3137, 0.964, 0.5949], ["O", 0.9367, 0.4397, 0.6867], ["O", 0.7827, 0.2551, 0.5161], ["Sc", 0.0263, 0.7599, 0.8748], ["Al", 0.937, 0.5953, 0.679], ["Al", 0.8941, 0.9504, 0.6289], ["O", 0.3435, 0.0134, 0.7944], ["O", 0.0547, 0.7031, 0.5489], ["Sc", 0.4668, 0.3642, 0.9091], ["Al", 0.795, 0.8095, 0.8527], ["Al", 0.0698, 0.5611, 0.5247], ["O", 0.5162, 0.0742, 0.897], ["O", 0.6431, 0.0052, 0.7409], ["Al", 0.0255, 0.4595, 0.8481], ["O", 0.9085, 0.4368, 0.886], ["O", 0.5809, 0.6995, 0.5738], ["Al", 0.018, 0.9424, 0.7262], ["Al", 0.851, 0.5138, 0.7668], ["O", 0.321, 0.242, 0.8113], ["O", 0.8861, 0.8456, 0.5848], ["O", 0.2923, 0.6723, 0.6782], ["O", 0.1592, 0.84, 0.8466], ["Sc", 0.2429, 0.8975, 0.9014], ["O", 0.9276, 0.6356, 0.7339], ["O", 0.3562, 0.4492, 0.807], ["Al", 0.2662, 0.5182, 0.6715], ["O", 0.3716, 0.8348, 0.7412], ["O", 0.2881, 0.704, 0.5159], ["O", 0.7267, 0.7845, 0.7161], ["Al", 0.1104, 0.4107, 0.588], ["O", 0.0346, 0.2782, 0.5752], ["Al", 0.3373, 0.208, 0.5691], ["Al", 0.4702, 0.4308, 0.6212], ["Al", 0.4646, 0.3331, 0.7995], ["Sc", 0.3632, 0.5024, 0.54], ["Sc", 0.7497, 0.563, 0.919], ["Sc", 0.7007, 0.3029, 0.8393], ["Sc", 0.8844, 0.2854, 0.9226], ["Al", 0.9542, 0.9758, 0.924], ["O", 0.9893, 0.5045, 0.5795], ["O", 0.0781, 0.8734, 0.9314], ["O", 0.3334, 0.4754, 0.8876], ["O", 0.8136, 0.3799, 0.7931], ["O", 0.3653, 0.3946, 0.483], ["O", 0.2285, 0.2651, 0.7127], ["Al", 0.6465, 0.6111, 0.5348], ["O", 0.5288, 0.1976, 0.6538], ["Sc", 0.9051, 0.6596, 0.5921]]}, "structure_after_r2scan": {"lattice_angstrom": [[11.336, 0.0, 0.0], [0.0, 11.336, 0.0], [0.0, 0.0, 31.103]], "sites_fractional": [["Ga", 0.9703, 0.9688, 0.4568], ["Ga", 0.2633, 0.2649, 0.4675], ["Ga", 0.9999, 0.4992, 0.444], ["Ga", 0.2315, 0.7033, 0.4599], ["Ga", 0.5097, 0.017, 0.4559], ["Ga", 0.7276, 0.2288, 0.4571], ["Ga", 0.4805, 0.4739, 0.4564], ["Ga", 0.7535, 0.766, 0.4527], ["As", 0.1276, 0.3587, 0.4112], ["As", 0.368, 0.1308, 0.4149], ["As", 0.1282, 0.8666, 0.4171], ["As", 0.3773, 0.6194, 0.4109], ["As", 0.6247, 0.3715, 0.4121], ["As", 0.8706, 0.1192, 0.4121], ["As", 0.6241, 0.8843, 0.4079], ["As", 0.8646, 0.6268, 0.4077], ["Ga", 0.9977, 0.2444, 0.3652], ["Ga", 0.2477, 0.999, 0.3682], ["Ga", 0.0013, 0.7517, 0.3659], ["Ga", 0.2486, 0.4952, 0.3657], ["Ga", 0.4956, 0.2469, 0.366], ["Ga", 0.7499, 0.0004, 0.363], ["Ga", 0.4998, 0.7512, 0.3655], ["Ga", 0.7456, 0.4978, 0.3639], ["As", 0.125, 0.125, 0.3189], ["As", 0.375, 0.375, 0.3189], ["As", 0.125, 0.625, 0.3189], ["As", 0.375, 0.875, 0.3189], ["As", 0.625, 0.125, 0.3189], ["As", 0.875, 0.375, 0.3189], ["As", 0.625, 0.625, 0.3189], ["As", 0.875, 0.875, 0.3189], ["Ga", 0.0, 0.0, 0.2734], ["Ga", 0.25, 0.25, 0.2734], ["Ga", 0.0, 0.5, 0.2734], ["Ga", 0.25, 0.75, 0.2734], ["Ga", 0.5, 0.0, 0.2734], ["Ga", 0.75, 0.25, 0.2734], ["Ga", 0.5, 0.5, 0.2734], ["Ga", 0.75, 0.75, 0.2734], ["As", 0.125, 0.375, 0.2278], ["As", 0.375, 0.125, 0.2278], ["As", 0.125, 0.875, 0.2278], ["As", 0.375, 0.625, 0.2278], ["As", 0.625, 0.375, 0.2278], ["As", 0.875, 0.125, 0.2278], ["As", 0.625, 0.875, 0.2278], ["As", 0.875, 0.625, 0.2278], ["Ga", 0.0, 0.25, 0.1822], ["Ga", 0.25, 0.0, 0.1822], ["Ga", 0.0, 0.75, 0.1822], ["Ga", 0.25, 0.5, 0.1822], ["Ga", 0.5, 0.25, 0.1822], ["Ga", 0.75, 0.0, 0.1822], ["Ga", 0.5, 0.75, 0.1822], ["Ga", 0.75, 0.5, 0.1822], ["As", 0.125, 0.125, 0.1367], ["As", 0.375, 0.375, 0.1367], ["As", 0.125, 0.625, 0.1367], ["As", 0.375, 0.875, 0.1367], ["As", 0.625, 0.125, 0.1367], ["As", 0.875, 0.375, 0.1367], ["As", 0.625, 0.625, 0.1367], ["As", 0.875, 0.875, 0.1367], ["Ga", 0.999, 0.9983, 0.0869], ["Ga", 0.2552, 0.2458, 0.0933], ["Ga", 0.9995, 0.5034, 0.0911], ["Ga", 0.2477, 0.7541, 0.087], ["Ga", 0.502, 0.9973, 0.0904], ["Ga", 0.7533, 0.2484, 0.0909], ["Ga", 0.4949, 0.5073, 0.0913], ["Ga", 0.7543, 0.7465, 0.0914], ["As", 0.1336, 0.3744, 0.0497], ["As", 0.3826, 0.1307, 0.0454], ["As", 0.1204, 0.8735, 0.0374], ["As", 0.3813, 0.6316, 0.0397], ["As", 0.6219, 0.3774, 0.05], ["As", 0.8714, 0.1315, 0.039], ["As", 0.6218, 0.8603, 0.0448], ["As", 0.8876, 0.6372, 0.0432], ["Ga", 0.0446, 0.2334, 0.0018], ["Ga", 0.2499, 0.0184, 0.0], ["Ga", 0.9702, 0.7824, 0.9806], ["Ga", 0.2657, 0.4823, 0.0019], ["Ga", 0.4788, 0.2864, 0.0027], ["Ga", 0.7395, 0.9845, 0.0], ["Ga", 0.5382, 0.7194, 0.9902], ["Ga", 0.7442, 0.5087, 0.0099], ["O", 0.1453, 0.4259, 0.6411], ["O", 0.7109, 0.8869, 0.811], ["O", 0.4519, 0.6541, 0.8425], ["O", 0.077, 0.5724, 0.881], ["Sc", 0.0785, 0.6211, 0.7609], ["Al", 0.3822, 0.702, 0.713], ["O", 0.2194, 0.9445, 0.6542], ["O", 0.1541, 0.1346, 0.9748], ["O", 0.1752, 0.4702, 0.5469], ["O", 0.8071, 0.3229, 0.6133], ["O", 0.2065, 0.1388, 0.6046], ["O", 0.6484, 0.161, 0.5883], ["Sc", 0.5416, 0.0366, 0.6205], ["Sc", 0.3632, 0.1049, 0.8542], ["O", 0.1628, 0.5404, 0.9598], ["Sc", 0.1368, 0.1944, 0.911], ["Al", 0.7592, 0.4274, 0.6623], ["O", 0.8656, 0.8887, 0.8856], ["O", 0.4656, 0.8881, 0.5913], ["O", 0.924, 0.0716, 0.5976], ["O", 0.6611, 0.7293, 0.4982], ["Sc", 0.0601, 0.3516, 0.6944], ["Sc", 0.6088, 0.571, 0.8315], ["O", 0.1051, 0.3389, 0.8564], ["Sc", 0.8484, 0.3975, 0.5485], ["O", 0.6011, 0.4117, 0.6307], ["O", 0.2286, 0.671, 0.7914], ["O", 0.9191, 0.6677, 0.9383], ["O", 0.9633, 0.03, 0.5129], ["Sc", 0.4374, 0.9772, 0.7332], ["O", 0.8971, 0.7396, 0.8248], ["O", 0.5063, 0.932, 0.6744], ["O", 0.9813, 0.9212, 0.6693], ["O", 0.7109, 0.9791, 0.5373], ["O", 0.1653, 0.9357, 0.5515], ["Al", 0.6533, 0.9135, 0.6931], ["Al", 0.1765, 0.7768, 0.5513], ["O", 0.3719, 0.4275, 0.6711], ["O", 0.3943, 0.8913, 0.8765], ["O", 0.0281, 0.3231, 0.9504], ["O", 0.621, 0.4599, 0.8848], ["O", 0.9765, 0.5102, 0.797], ["Al", 0.645, 0.2597, 0.6326], ["Al", 0.2184, 0.5744, 0.908], ["Al", 0.7263, 0.0169, 0.7792], ["O", 0.3354, 0.9551, 0.9555], ["O", 0.8698, 0.9163, 0.9734], ["Al", 0.6124, 0.1404, 0.9231], ["O", 0.5503, 0.2592, 0.9506], ["O", 0.8678, 0.854, 0.4815], ["O", 0.4146, 0.0921, 0.5772], ["Sc", 0.9923, 0.505, 0.9419], ["O", 0.304, 0.2544, 0.894], ["Sc", 0.4456, 0.7229, 0.6154], ["O", 0.4843, 0.2681, 0.7481], ["O", 0.7166, 0.2749, 0.6843], ["O", 0.0681, 0.8089, 0.746], ["O", 0.3296, 0.0934, 0.7087], ["O", 0.8202, 0.4368, 0.9626], ["Al", 0.8576, 0.924, 0.5343], ["Sc", 0.1581, 0.1005, 0.6718], ["O", 0.957, 0.1223, 0.9172], ["O", 0.71, 0.4774, 0.7187], ["Al", 0.4734, 0.9438, 0.9277], ["O", 0.397, 0.5613, 0.597], ["Sc", 0.0834, 0.1027, 0.5533], ["O", 0.2822, 0.7111, 0.9091], ["O", 0.6288, 0.0151, 0.9567], ["O", 0.0042, 0.6775, 0.6463], ["Sc", 0.3942, 0.2577, 0.6946], ["Al", 0.3604, 0.5962, 0.7999], ["O", 0.4513, 0.6165, 0.7541], ["Sc", 0.6162, 0.6253, 0.7211], ["O", 0.5217, 0.5241, 0.5112], ["O", 0.7022, 0.1646, 0.7942], ["O", 0.5769, 0.4184, 0.7982], ["O", 0.5094, 0.7854, 0.9354], ["O", 0.0997, 0.0475, 0.7368], ["O", 0.2256, 0.1986, 0.5212], ["O", 0.4974, 0.2685, 0.8498], ["O", 0.6072, 0.1336, 0.4825], ["O", 0.1413, 0.5012, 0.7208], ["Sc", 0.1433, 0.7878, 0.6554], ["O", 0.2031, 0.0582, 0.8798], ["Sc", 0.6702, 0.3043, 0.7456], ["Al", 0.4216, 0.7427, 0.8878], ["Al", 0.6809, 0.1336, 0.5348], ["O", 0.4983, 0.6824, 0.6761], ["O", 0.699, 0.6851, 0.8739], ["Al", 0.2589, 0.3566, 0.8493], ["O", 0.3798, 0.3929, 0.9744], ["O", 0.7665, 0.5522, 0.5511], ["O", 0.3788, 0.3459, 0.5797], ["Al", 0.9239, 0.2175, 0.6173], ["Sc", 0.5683, 0.8562, 0.5366], ["O", 0.2501, 0.771, 0.6019], ["O", 0.1076, 0.6002, 0.4708], ["O", 0.0079, 0.2052, 0.6641], ["O", 0.7295, 0.9686, 0.6485], ["Sc", 0.819, 0.7772, 0.7663], ["O", 0.7899, 0.5827, 0.644], ["Sc", 0.2128, 0.8543, 0.7865], ["O", 0.7265, 0.2094, 0.8947], ["O", 0.6477, 0.6048, 0.9734], ["O", 0.4587, 0.9175, 0.496], ["O", 0.7171, 0.6238, 0.7827], ["Sc", 0.2309, 0.1417, 0.762], ["O", 0.9524, 0.4581, 0.4987], ["O", 0.8579, 0.9564, 0.7523], ["Sc", 0.2953, 0.9616, 0.5953], ["O", 0.9114, 0.4378, 0.6863], ["O", 0.7722, 0.253, 0.5152], ["Sc", 0.0046, 0.756, 0.8749], ["Al", 0.9122, 0.5932, 0.6786], ["Al", 0.8735, 0.9483, 0.6282], ["O", 0.3208, 0.0094, 0.7929], ["O", 0.0414, 0.7008, 0.5483], ["Sc", 0.4491, 0.3602, 0.9086], ["Al", 0.7739, 0.8084, 0.8528], ["Al", 0.0571, 0.5581, 0.5251], ["O", 0.5001, 0.0709, 0.8957], ["O", 0.6181, 0.9985, 0.7397], ["Al", 0.0057, 0.4559, 0.8484], ["O", 0.889, 0.4323, 0.8859], ["O", 0.5762, 0.703, 0.5734], ["Al", 0.9941, 0.94, 0.7258], ["Al", 0.8274, 0.511, 0.7664], ["O", 0.3012, 0.2381, 0.8107], ["O", 0.87, 0.8441, 0.5838], ["O", 0.2606, 0.6625, 0.6806], ["O", 0.1377, 0.8371, 0.8465], ["Sc", 0.2226, 0.8944, 0.9016], ["O", 0.9035, 0.6316, 0.7337], ["O", 0.334, 0.4457, 0.8068], ["Al", 0.2387, 0.5084, 0.6756], ["O", 0.3435, 0.8306, 0.7391], ["O", 0.2774, 0.7006, 0.517], ["O", 0.7024, 0.7793, 0.7154], ["Al", 0.0931, 0.4085, 0.5891], ["O", 0.0161, 0.2768, 0.5753], ["Al", 0.318, 0.2072, 0.5695], ["Al", 0.4498, 0.4321, 0.621], ["Al", 0.4434, 0.3306, 0.7987], ["Sc", 0.3481, 0.5014, 0.5389], ["Sc", 0.7352, 0.5605, 0.918], ["Sc", 0.6804, 0.2987, 0.8382], ["Sc", 0.8652, 0.282, 0.9237], ["Al", 0.9352, 0.9711, 0.9246], ["O", 0.9739, 0.5033, 0.5789], ["O", 0.0583, 0.8672, 0.9312], ["O", 0.3145, 0.4717, 0.8874], ["O", 0.7921, 0.3743, 0.7905], ["O", 0.355, 0.3925, 0.4819], ["O", 0.2059, 0.2605, 0.7116], ["Al", 0.6339, 0.6113, 0.5339], ["O", 0.5087, 0.1926, 0.6527], ["Sc", 0.8871, 0.6572, 0.5914]]}, "definitions": "The barrier for holes is the channel's valence edge less the insulator's, and that for electrons is the insulator's conduction edge less the channel's. By our own rule, the glass's valence edge passes over one filled level for every 20 anions, which in oxides usually puts it 0.2 to 0.7 eV under the highest, and with nitrogen can put it further. Its conduction edge passes over up to as many empty levels that are spread over fewer than ten atoms.", "run_times": ["r²SCAN and HSE06 on the channel's crystal in our DFT code (8 atoms): 46 s on 16 vCPUs (Intel Xeon).", "melt, quench and vibrations of the glass with PET-MAD, 6 runs (115 atoms): 2,733 to 3,621 s each on 4 vCPUs (AMD EPYC).", "r²SCAN relaxation of the glass in our DFT code, 6 runs (115 atoms): 91 to 997 s each on 16 vCPUs (AMD EPYC, Intel Xeon).", "levels of the glass in our DFT code, once with HSE06 and twice with dielectric-dependent PBE0, 6 runs (115 atoms): 231 to 349 s each on 16 vCPUs (AMD EPYC, Intel Xeon).", "melt and quench of the insulator on the channel with PET-MAD, 10 runs (245 atoms): 588 to 1,411 s each on 16 vCPUs (AMD EPYC, Intel Xeon).", "r²SCAN relaxation of the stack in our DFT code, 10 runs (245 atoms): 208 to 776 s each on 16 vCPUs (AMD EPYC, Intel Xeon)."]}